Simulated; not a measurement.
{"formula": "FeTc2F8", "space_group": "P-1", "property": "refractive index and optical absorption", "method": {"name": "r²SCAN+U by independent particles, moved to HSE06's gap, without excitons, local fields, phonons or spin–orbit coupling", "program": "dft", "known_error": "We have no test on magnets, and in our tests on 54 other crystals with direct gaps over 1.2 eV, it missed the refractive index measured below the gap by 3% on average."}, "notes": ["In a magnet one shift for all transitions is crude, and those within an ion's own shell, which colour many such crystals, are missing.", "The onsets share the error of HSE06's gap. In our tests on 44 magnetic insulators of 3d metals, HSE06 missed the measured gap, mostly an edge of absorption, by 0.7 eV on average, and was usually too wide.", "The remaining notes are on the crystal's structure and ground state.", "r²SCAN+U can choose the wrong magnetic order, or give one to a crystal that really has none."], "caution": "The crystal's structure or ground state is in some doubt; see the notes after the results.", "structure": {"cell": {"a": 5.286, "b": 5.333, "c": 5.43, "alpha": 80.85, "beta": 87.23, "gamma": 81.77}, "sites": [["Fe", "1a", 0, 0, 0], ["Tc", "2i", 0.1943, 0.4307, 0.4534], ["F", "2i", 0.1416, 0.1551, 0.2716], ["F", "2i", 0.2192, 0.6516, 0.1345], ["F", "2i", 0.2591, 0.1736, 0.7486], ["F", "2i", 0.3573, 0.6656, 0.6098]], "relaxed_in": "r²SCAN+U (U = 2.5 eV on Fe)", "starting_structure": "a calculated one from the Alexandria database"}, "values": {"refractive_index_at_long_wavelengths": 1.96, "electronic_permittivity": 3.86, "refractive_index_at_589_nm": 2.08, "refractive_index_at_589_nm_by_polarisation": {"at 38° from b": 1.81, "at 45° from c": 1.89, "at 25° from a": 2.49}, "birefringence_at_long_wavelengths": 0.54, "birefringence_at_589_nm": 0.679, "abbe_number": null, "onset_of_direct_absorption_at_1_per_μm_eV": 2.17, "onset_above_band_gap_eV": 0.03, "onset_of_direct_absorption_at_10_per_μm_eV": 3.05, "direct_absorption_at_589_nm_per_μm": 0, "efficiency_of_an_ideal_solar_cell_0.5_μm_thick_by_direct_absorption_percent": 7.2}, "ground_state": {"method": "r²SCAN+U", "program": "dft", "energy_above_hull_meV_per_atom": 14, "magnetic_order": "antiferromagnetic"}, "notes_on_the_results": {"notes": ["Every transition is moved up by 0.67 eV, which makes the least direct gap 2.15 eV, as in HSE06. That is also its band gap, to within 0.02 eV.", "The transition across r²SCAN+U's least direct gap is forbidden or nearly so: its Kane energy 2|p|²/m is under 0.01 eV. The first transition at that point whose mean Kane energy is 1 eV or more lies 2.53 eV higher.", "Some polarisation reaches 1 per μm at 2.15 eV, and each has done so by 2.99 eV. But they don't all reach it at once until 3.95 eV.", "Up to 9 eV, the mean ε₂, smoothed by 0.1 eV, has peaks of 0.98 at 3.1 eV, 7.5 at 4.4 eV, 2.2 at 5.2 eV and 6.2 at 6.5 eV.", "The mean index rises by 0.0737 from 656 to 486 nm, for an Abbe number of 14.7, which doesn't count, since the crystal absorbs at or near those wavelengths.", "Sunlight (AM1.5G) offers 11.7 mA/cm² above the band gap of 2.14 eV, of which a film 500 nm thick on a mirror, with no reflection at its front, absorbs 4.3. With only the radiative loss of a perfect absorber with that gap, a film's efficiency would be 7.2%.", "The remaining notes are on the crystal's structure and ground state.", "The crystal's relaxation began in space group C2/m with 11 atoms in the primitive cell, and didn't keep that symmetry.", "The crystal has moments on Tc, which has no U, and in our tests on such compounds the gap in r²SCAN+U was typically a third of HSE06's."]}, "run_times": {"this_property": ["HSE06 single point with band energies (22 atoms, 24 k-points, bands at 5 k-points, spin-polarised): 2.0 min on 16 vCPUs (Intel Xeon).", "r²SCAN+U single point with independent-particle optics (22 atoms, 147 k-points, 197 bands, k·p interpolation between the k-points, spin-polarised): 2.2 min on 16 vCPUs (Intel Xeon).", "r²SCAN+U single point with independent-particle optics (22 atoms, 147 k-points, 1 k-point for the optics, 59 empty bands, spin-polarised): 43 s on 16 vCPUs (AMD EPYC).", "Together these used 79 vCPU-minutes."]}}